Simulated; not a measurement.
{"formula": "Mg2WMoO6", "space_group": "P1", "property": "effective masses", "method": {"name": "r²SCAN+U without spin–orbit coupling or phonons, as the bare bands' conductivity masses, averaged over each edge's carriers at 300 K", "program": "The DFT code and BoltzTraP2 26.3.1"}, "notes": ["A carrier's mass is the harmonic mean over directions.", "The distance to the next band is the least at one k-point, among the states within 0.1 eV of the edge.", "Spin–orbit coupling on its heavy atoms can change the masses markedly.", "The moments are held in their order, which a real crystal may have lost at 300 K. Another order, even of nearly the same energy, can halve or double a heavy mass.", "These masses can depend strongly on the U, and with the same U two codes differed by a quarter in one of our tests. Real carriers in such a crystal may hop as small polarons, which are left out.", "The remaining notes are on the crystal's structure and ground state.", "The gap in r²SCAN+U may be too narrow, but a U on Mo or W can also open a gap in a crystal that is really a metal.", "The magnetic orders were compared without spin–orbit coupling, which is strong on W, and can change which is lowest.", "r²SCAN+U can choose the wrong magnetic order, or give one to a crystal that really has none.", "With a U, an order of the d orbitals can distort a crystal far more than it really does."], "caution": "Some of these results are doubtful; see the notes after them.", "structure": {"cell": {"a": 5.17, "b": 5.216, "c": 5.543, "alpha": 62.27, "beta": 63.04, "gamma": 60.61}, "sites": [["Mg", "1a", 0, 0, 0], ["Mg", "1a", 0.4969, 0.5103, 0.5023], ["W", "1a", 0.2894, 0.3057, 0.1165], ["Mo", "1a", 0.7893, 0.8025, 0.6197], ["O", "1a", 0.0829, 0.3977, 0.8455], ["O", "1a", 0.1894, 0.9181, 0.3247], ["O", "1a", 0.3827, 0.69, 0.8361], ["O", "1a", 0.5445, 0.2054, 0.3306], ["O", "1a", 0.6737, 0.104, 0.8343], ["O", "1a", 0.9032, 0.5827, 0.3191]], "relaxed_in": "r²SCAN+U (U = 3 eV on W and 2.7 eV on Mo)", "starting_structure": "a calculated one from the Materials Project"}, "values": {"electron_mass_mₑ": 6.8, "electron_masses_by_direction_mₑ": {"at 20° from [01−1]": 3.6, "at 16° from [1−1−1]": 10, "at 7° from [110]": 15}, "electron_density_of_states_mass_mₑ": 7.7, "effective_density_of_conduction_states_at_300_K_per_cm3": 5.3e+20, "distance_to_the_next_conduction_band_of_its_spin_eV": 0.06, "hole_mass_mₑ": 4.3, "hole_masses_by_direction_mₑ": {"at 4° from [10−1]": 1.7, "at 11° from the normal to the ac plane": 15, "at 10° from [101]": 40}, "hole_density_of_states_mass_mₑ": 7.6, "effective_density_of_valence_states_at_300_K_per_cm3": 5.3e+20, "distance_to_the_next_valence_band_of_its_spin_eV": 0.57}, "ground_state": {"method": "r²SCAN+U", "program": "dft", "energy_above_hull_meV_per_atom": 59, "magnetic_order": "antiferromagnetic"}, "notes_on_the_results": {"notes": ["The magnetic cell is twice as large as the crystal's primitive cell. That folds the bands, so the next band can be the same one, brought from another wavevector.", "The remaining notes are on the crystal's structure and ground state.", "The crystal's relaxation began in space group R3 with 10 atoms in the primitive cell, and didn't keep that symmetry.", "An estimate puts this formula's other structure higher. It rests on a stored DFT result in the DFT code's r²SCAN+U+rVV10, shifted by a fit to the scale of the DFT code's r²SCAN+U. Only the shift depends on a structure that a learned potential relaxed.", "The lowest calculated mixture of competing phases rests on the fitted energy of W, with which that metal's compounds are usually off by 0.1 eV for each of its atoms, and seldom by over 0.3. Alloys and other metal-rich compounds of W are left out in r²SCAN+U, and one of them might lower the mixture."], "on_the_method": {"known_error": "We have no test on magnets or on bands as narrow as its electrons' and holes', whose masses depend strongly on the functional and the U, and whose real carriers often hop as small polarons."}}, "run_times": {"this_property": ["r²SCAN+U single point with band energies, 4 runs (20 atoms, 196 k-points, spin-polarised): from 61 s (bands at 132 k-points) to 1.9 min (bands at 320 k-points) on 16 vCPUs (AMD EPYC), summing to 6.3 min.", "BoltzTraP2, band interpolation and Boltzmann transport (20 atoms, 8 bands, 400 irreducible k-points): 5 s on 4 vCPUs (AMD EPYC).", "Together these used 1.7 vCPU-hours."]}}